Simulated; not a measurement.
{"molecule": "ZrCp(NH2)", "what": "The cross section and rate for the ionisation of amido(cyclopentadienyl)zirconium by electrons, with its polarisability, in the gas", "formula": "C5H7NZr", "ligands": {"Cp": "cyclopentadienyl", "NH2": "amido"}, "about": "Each species is calculated as one molecule in vacuum, in its lowest form found. Molecules are chosen to fill series, and some have never been made.", "series": ["The ions of MCp(NH2), in the gas", "The ions of Zr(NH2)X, in the gas", "The ions of ZrCpX, in the gas", "The ions of ZrCp₂₋ₙ(NH2)ₙ, in the gas", "The ions of ZrCp(NH2)ₙ, in the gas"], "method": {"structure": "The lowest form found of the neutral, a triplet, from starts that the learned potential OrbMol-v2 proposed. It was relaxed in ωB97X-D3(BJ), in PySCF.", "cross_section": "The binary-encounter-Bethe (BEB) model of Kim and Rudd (Phys. Rev. A 50, 3954), a formula with no fitted constant, on the binding and kinetic energies of Hartree–Fock orbitals from PySCF 2.15.1. Those are in def2-TZVP. The level with the largest share (99%) of the orbital that ωB97X-D3(BJ)'s ion lacks is moved to ωB97M-V's vertical ionisation energy, as is any that lies above that, and the others keep Hartree–Fock's energies, which are often too deep. The rates depend strongly on those levels, so they're rougher than the peak. It's the total over all the ions that a collision gives, but leaves out excitation followed by autoionisation. Orbitals of like energies are listed together. Atoms beyond Ne have that basis uncontracted, and SBKJC core potentials, after Huo and Kim (Chem. Phys. Lett. 319, 576). Ionisation from those cores is left out.", "on_G₀W₀'s_levels": "The same sum, on ωB97X-D3(BJ)'s orbitals in that basis, with their binding energies from PySCF's G₀W₀ (density-fitted, by analytic continuation), and with no level moved. Each estimates a band of the photoelectron spectrum, without spin–orbit coupling, though beyond about 20 eV a real band often breaks up into satellites. Levels that DFT puts deeper than 40 eV only keep DFT's energies, and are marked so. A level's make-up is Löwdin's, in the free atoms' orbitals. Each spin has levels of its own, which only roughly stand for the ion's multiplets.", "dipole_and_polarisability": "ωB97M-V without its VV10 term, in PySCF, with all electrons in x2c-TZVPPall and diffuse functions. The polarisability is the electronic part alone, from the dipole in small static fields."}, "checks_against_measurements": ["On 1 measured peak cross section of a transition metal's compound, BEB on Hartree–Fock's levels is off by 0.30 Å² (2.0%), but that is too few to judge. BEB on G₀W₀'s levels is off by 9.7%.", "The rates, and the cross sections away from the peak, aren't checked.", "On 23 measured first photoelectron bands of transition metals' compounds (mostly closed shells), G₀W₀ is off by a mean of 0.25 eV (2.6%) and at most 0.7 eV, which passes the limit of 5% that was set beforehand. Their deeper levels aren't checked.", "On 16 measured polarisabilities (of hydrides, halides, three metallocenes and OsO4), ωB97M-V is off by a mean of 0.31 Å³ (3.6%), which passes the limit of 6% that was set beforehand, as do its trends. It had no case like this one, so this counts as unchecked."], "vertical_ionisation_energy_eV": {"ωB97M-V": 5.63, "PBE0-D3(BJ)": 5.76, "r²SCAN-D4": 5.87, "B2GP-PLYP-D3(BJ)": 5.74, "CCSD(T)": 5.83}, "Hartree–Fock_orbitals_[binding_eV,kinetic_eV,electrons]": [[5.9, 19.6, 1, "moved to the ionisation energy"], [7.6, 35.8, 1], [9.1, 30.2, 3], [9.4, 28.9, 1], [9.9, 33.5, 1], [10.2, 37.1, 1], [13.1, 41.3, 2], [14.5, 36.6, 4], [14.8, 28.2, 2], [15.2, 33.9, 4], [16.3, 34.4, 2], [19.4, 25.9, 2], [20.3, 35.6, 4], [26.3, 41.3, 4], [28.8, 50.0, 2], [31.8, 39.2, 2], [38.6, 41.5, 2], [39.6, 39.1, 1], [40.9, 40.0, 3], [66.4, 27.7, 1], [67.9, 27.4, 1], [305.8, 435.9, 10], [421.6, 601.9, 2]], "BEB_cross_section_Å²": {"8 eV": 0.884, "10 eV": 1.96, "12 eV": 3.52, "15 eV": 5.62, "20 eV": 9.41, "30 eV": 14.5, "50 eV": 18.5, "70 eV": 19.1, "100 eV": 18.3, "200 eV": 14.3, "500 eV": 8.33, "1000 eV": 5.03}, "its_peak": {"eV": 68, "Å²": 19.1}, "BEB_rate_coefficient_for_Maxwellian_electrons_m³_per_s": {"kT = 2 eV": {"value": 2.5e-15, "with_the_methods'_highest_and_lowest_ionisation_energies": [2.2e-15, 2.5e-15]}, "kT = 3 eV": {"value": 1.1e-14, "with_the_methods'_highest_and_lowest_ionisation_energies": [1e-14, 1.1e-14]}, "kT = 5 eV": {"value": 4.4e-14, "with_the_methods'_highest_and_lowest_ionisation_energies": [4.2e-14, 4.4e-14]}, "kT = 10 eV": {"value": 1.7e-13, "with_the_methods'_highest_and_lowest_ionisation_energies": [1.6e-13, 1.7e-13]}}, "on_G₀W₀'s_levels": {"G₀W₀_levels_[binding_eV,kinetic_eV,electrons,make-up]": [[5.8, 21.6, 1, "47% Zr 5s, 46% Zr 4d"], [6.1, 35.4, 1, "89% Zr 4d"], [8.8, 35.2, 2, "55% N 2p, 42% C 2p"], [9.0, 30.9, 1, "87% C 2p"], [9.2, 30.8, 1, "86% C 2p"], [9.4, 33.7, 2, "47% C 2p, 34% N 2p"], [11.8, 43.4, 2, "60% N 2p"], [13.1, 37.1, 4, "78% C 2p"], [13.4, 28.3, 2, "78% C 2p"], [13.7, 34.7, 4, "70% C 2p, 26% H 1s"], [15.3, 35.2, 2, "64% N 2p, 32% H 1s"], [17.5, 26.2, 2, "56% C 2p, 30% H 1s"], [18.0, 36.4, 4, "48% C 2p, 25% C 2s"], [22.5, 42.0, 4, "54% C 2s, 29% C 2p"], [24.9, 50.7, 2, "60% N 2s, 30% H 1s"], [26.8, 39.7, 2, "61% C 2s, 22% C 2p"], [34.9, 40.5, 3, "97% Zr 4p"], [35.9, 40.2, 3, "97% Zr 4p"], [59.4, 27.7, 2, "97% Zr 4s", "DFT's"], [279.7, 435.4, 10, "99% C 1s", "DFT's"], [390.6, 601.4, 2, "100% N 1s", "DFT's"]], "BEB_cross_section_Å²": {"8 eV": 1.1, "10 eV": 2.45, "12 eV": 4.15, "15 eV": 6.88, "20 eV": 11.3, "30 eV": 17.1, "50 eV": 21.3, "70 eV": 21.9, "100 eV": 20.8, "200 eV": 16.1, "500 eV": 9.31, "1000 eV": 5.61}, "its_peak": {"eV": 66, "Å²": 21.9}, "BEB_rate_coefficient_for_Maxwellian_electrons_m³_per_s": {"kT = 2 eV": 3e-15, "kT = 3 eV": 1.3e-14, "kT = 5 eV": 5.2e-14, "kT = 10 eV": 2e-13}, "agreement": "Its first level, at 5.75 eV, is 2% above ωB97M-V's vertical ionisation energy. Its peak is 15% above that on Hartree–Fock's levels, and its rate at kT = 3 eV is 20% above theirs."}, "in_ωB97M-V": {"dipole_moment_D": 0.25, "mean_polarisability_Å³": 19.2}, "atoms_in_ωB97X-D3(BJ)_Å": "Zr 0.000 0.000 0.000; C -2.221 -0.075 -1.010; C -1.446 0.870 -1.746; C -1.213 1.994 -0.900; C -1.850 1.746 0.339; C -2.462 0.473 0.283; H -2.608 -1.023 -1.385; H -1.140 0.779 -2.789; H -0.674 2.902 -1.174; H -1.845 2.412 1.203; H -3.038 0.004 1.081; N 1.666 -1.228 0.068; H 1.737 -2.104 0.574; H 2.565 -1.069 -0.372", "run_times": ["ωB97X-D3(BJ) relaxations of a neutral species, with its vibrations, and its single points in four functionals and with spin–orbit coupling, and its ions at that structure, its Hartree–Fock orbitals and its dipole in small fields, in PySCF (14 atoms): 986 s on 8 vCPUs (AMD EPYC).", "ωB97X-D3(BJ) single points of a neutral and its cation, with the neutral's Hartree–Fock orbitals and G0W0 levels, in PySCF (14 atoms): 146 s on 8 vCPUs (Intel Xeon)."]}